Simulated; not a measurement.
{"formula": "CaB3O3(OH)5·4H2O", "space_group": "P2_1/c", "property": "the elastic constants, and the bulk, shear and Young's moduli", "method": {"name": "small strains, starting from the crystal as relaxed in BEEF-vdW", "program": "VASP 6.6.1", "run_in": "BEEF-vdW", "as_run": ["VASP strained the relaxed crystal, in BEEF-vdW."], "in_general": "The cell is strained slightly along each independent direction, its atoms are relaxed, and the elastic constants are read from the stresses, in the ground state's own method and magnetic order. The moduli are Hill's means for a dense polycrystal at 0 K. They say how a perfect crystal gives at first, and nothing of when it yields or breaks. Our DFT code, VASP or ABINIT gives the forces and stresses, and our own scripts fit the constants to them. Outside our DFT code they also relax the atoms, and they correct VASP's stress for its cutoff."}, "notes": ["VASP strained the relaxed crystal, in BEEF-vdW."], "values": {"bulk_modulus_in_GPa": null, "shear_modulus_in_GPa": null, "Young's_modulus_in_GPa": null}, "structure": {"cell": {"a": 8.608, "b": 12.481, "c": 10.867, "beta": 114.09}, "sites": [["Ca", "4e", 0.1531, 0.1302, 0.0342], ["H", "4e", 0.0137, 0.7011, 0.7739], ["H", "4e", 0.1832, 0.7472, 0.0117], ["H", "4e", 0.2158, -0.0284, 0.4431], ["H", "4e", 0.169, 0.1238, 0.5892], ["H", "4e", 0.3012, 0.089, 0.3211], ["H", "4e", 0.325, 0.5949, 0.6321], ["H", "4e", 0.3387, 0.6118, 0.8298], ["H", "4e", 0.3454, 0.1632, 0.5991], ["H", "4e", 0.3864, 0.1017, 0.8944], ["H", "4e", 0.3567, 0.7316, 0.8071], ["H", "4e", 0.3544, 0.2093, 0.333], ["H", "4e", 0.4161, 0.6134, 0.1726], ["H", "4e", 0.4886, 0.6439, 0.4712], ["B", "4e", 0.0167, 0.5356, 0.7555], ["B", "4e", 0.1719, 0.6006, 0.4264], ["B", "4e", 0.2176, 0.5656, 0.2154], ["O", "4e", -0.0151, 0.6475, 0.7038], ["O", "4e", 0.023, 0.531, 0.3649], ["O", "4e", 0.0923, 0.0096, 0.6718], ["O", "4e", 0.1019, 0.7044, 0.4492], ["O", "4e", 0.1989, 0.5205, 0.8499], ["O", "4e", 0.2245, 0.1805, 0.5606], ["O", "4e", 0.2655, 0.6183, 0.3367], ["O", "4e", 0.2999, 0.5863, 0.1306], ["O", "4e", 0.2902, 0.549, 0.5533], ["O", "4e", 0.3501, 0.1446, 0.2821], ["O", "4e", 0.3982, 0.1576, 0.9587], ["O", "4e", 0.4095, 0.6632, 0.8061]], "relaxed_in": "BEEF-vdW", "starting_structure": "one from the Crystallography Open Database (Clark, Acta Crystallographica, 1959, doi:10.1107/S0365110X59000457), to which we added H by geometry"}, "notes_on_the_results": {"notes": ["Stiffness: no result. A strained cell's calculation didn't finish."]}, "run_times": {"this_calculation": ["The learned potential PET-OMat, finite-difference Hessian to precondition DFT's relaxation, 7 runs (116 atoms): 77 s to 2.2 min each on 4 vCPUs (AMD EPYC), summing to 12 min.", "VASP, BEEF-vdW relaxation in a fixed cell for the elastic constants, 6 runs (116 atoms, 20 k-points): from 1.8 h (8 steps) to 9.5 h (26 steps) on 32 vCPUs (AMD EPYC), summing to 27 h.", "VASP, BEEF-vdW relaxation in a fixed cell for the elastic constants, unfinished (116 atoms, 20 k-points): 10 h on 32 vCPUs (Intel Xeon).", "Together these used 1200 vCPU-hours."]}}